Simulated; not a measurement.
{"formula": "V4Sn2CN", "space_group": "P-3m1", "property": "relaxed structure and formation energy", "method": {"name": "r²SCAN", "program": "dft", "known_error": "On magnetic metals in our tests, it missed measured formation enthalpies by 0.08 eV per atom and volumes by 2% on average. Its competing phases and elements may have used any of our builds. Put on one zero, their energies agreed within 0.13 meV per atom in nine of ten, but about one magnetic run in fifty ended in another state."}, "notes": ["A learned potential took the relaxation's first steps, and DFT finished it. No distortion of lower symmetry was looked for, except any that an order of spins or orbitals brings, so the crystal may be unstable against one.", "The values with spin–orbit coupling rest on a further run, with no atom moved and the spins started along c. All the others leave it out.", "The hull is built from a list of measured and predicted phases of these elements, in the same method. Most of those were relaxed by a learned potential and then loosely by DFT, which in a few left the potential's cell as it was.", "In our tests the cohesive energies of 22 transition metals missed by 0.4 eV per atom on average, and a compound carries its elements' errors in proportion.", "The states at the Fermi level are averaged over about 0.1 eV.", "A label such as V1 counts that element's sites, in the structure's order.", "Our list of phases has no other structure of this formula, so none was compared.", "r²SCAN can give a metal moments that are too large, or that the real one lacks, and can choose the wrong order."], "values": {"formation_energy_eV_per_atom": -0.546, "energy_above_hull_meV_per_atom": 85, "cohesive_energy_eV_per_atom": 5.25, "band_gap_eV": 0.0, "states_at_fermi_level_per_eV_per_atom": 0.53, "unenhanced_sommerfeld_coefficient_mJ_per_K2_per_mol_of_atoms": 1.25, "density_g_per_cm3": 7.11, "volume_Å3_per_atom": 13.64, "magnetic_order": "antiferromagnetic", "kind_of_order_is_decided_in_this_method": true, "net_moment_μB_per_formula_unit": 0.0, "formation_energy_with_spin_orbit_eV_per_atom": -0.546, "band_gap_with_spin_orbit_eV": 0.0, "states_at_fermi_level_with_spin_orbit_per_eV_per_atom": 0.53, "dimensions_of_bonding": 3, "is_polar": false, "nearest_neighbours_Å": {"V–N": 2.04, "V–C": 2.06, "V–Sn": 2.88}, "neighbours": {"V1": "3 C at 2.06 Å, 9 V (3 at 2.68 and 6 at 3.12 Å) and 3 Sn at 2.88 Å", "V2": "3 N at 2.04 Å, 9 V (3 at 2.63 and 6 at 3.12 Å) and 3 Sn at 2.91 Å", "Sn": "6 V (3 at 2.88 and 3 at 2.91 Å) and 6 Sn at 3.12 Å [anticuboctahedron]", "C": "6 V at 2.06 Å [CV₆ octahedron, angles 81 to 99°]", "N": "6 V at 2.04 Å [NV₆ octahedron, angles 80 to 100°]"}, "lowest_mixture_of_other_formulas": [{"formula": "V4CN", "space_group": "P2_1/c", "share_of_atoms": 0.75, "formation_energy_eV_per_atom": -0.842, "structure_is_by_analogy": true}, {"formula": "Sn", "share_of_atoms": 0.25}], "energy_above_that_mixture_meV_per_atom": 85}, "structure": {"cell": {"a": 3.12, "c": 12.949}, "sites": [["V", "2d", "1/3", "2/3", 0.0766], ["V", "2d", "1/3", "2/3", 0.4261], ["Sn", "2d", "1/3", "2/3", 0.7503], ["C", "1a", 0, 0, 0], ["N", "1b", 0, 0, 0.5]], "relaxed_in": "r²SCAN", "before_relaxation": {"source": "a calculated one from the Open Quantum Materials Database", "space_group": "P-3m1", "cell": {"a": 3.122, "c": 12.818}, "sites": [["V", "2d", "1/3", "2/3", 0.0764], ["V", "2d", "1/3", "2/3", 0.4285], ["Sn", "2d", "1/3", "2/3", 0.7479], ["C", "1a", 0, 0, 0], ["N", "1b", 0, 0, 0.5]]}}, "notes_on_the_results": {"notes": ["Through its 3 C, V1 shares edges with 3 V, and corners with 9 V (V–C–V 99 to 180°). Through its 3 N, V2 shares edges with 3 V, and corners with 9 V (V–N–V 100 to 180°). That count leaves out Sn.", "The formation energy is relative to bcc V, grey Sn, graphite and N₂ molecules."]}, "run_times": {"relaxation_and_ground_state": ["The learned potential PET-OMat, first guess at the structure, which DFT may not use (8 atoms): 8 s on 4 vCPUs (Intel Xeon).", "r²SCAN single point, 11 runs (8 atoms): from 7 s (144 k-points, spin-polarised) to 23 s (441 k-points, spin-polarised, light settings) on 4 vCPUs, summing to 2.4 min.", "r²SCAN single point, 15 runs (spin-polarised): from 8 s (16 atoms, 338 k-points, light settings) to 43 s (16 atoms, 288 k-points, light settings) on 16 vCPUs, summing to 4.1 min.", "r²SCAN relaxation, 6 runs (8 atoms, spin-polarised): from 14 s (432 k-points, 7 steps) to 34 s (972 k-points, 10 steps) on 16 vCPUs, summing to 2.5 min.", "r²SCAN single point with band energies (8 atoms, 972 k-points, bands at 192 k-points, spin-polarised): 18 s on 16 vCPUs (AMD EPYC).", "r²SCAN single point with density of states (8 atoms, 225 k-points, 1,800-point k-mesh for the density of states, spin-polarised): 11 s on 16 vCPUs (AMD EPYC).", "r²SCAN+SOC single point with density of states (8 atoms, 225 k-points, 1,800-point k-mesh for the density of states): 47 s on 16 vCPUs (Intel Xeon).", "Together these used 2.3 vCPU-hours."]}}